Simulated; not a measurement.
{"formula": "Nb2MnFe", "space_group": "Fm-3m", "property": "orbital make-up of the electronic states", "method": {"name": "r²SCAN, with Löwdin's projections of the states", "program": "our DFT code", "known_error": "In our tests on 61 crystals, our DFT code and VASP agreed within 0.05 eV on a centre and 1 point on a share nine times in ten, but another choice of orbitals often changes a share by 10 to 60% of itself, and typically moves a centre by 0.1 eV, or by 0.3 for an early metal's d and 0.7 for a metal's p."}, "notes": ["Our DFT code projects the states on free atoms' orbitals, made orthogonal by Löwdin's method, and our own script averages over energy, so counts and shares are approximate.", "A shell's centre is the mean energy of the middle 80% of its filled states, over all its element's atoms, and its marks are the means around their 10% and 90% points. Its count includes its share of the bonds, so a formally empty shell has one too.", "Energies are from the Fermi level, and states are counted down to −12 eV, or −17 for Nb 4d. A shell may have gaps between its marks, so its centre is a mean and needn't be a level. Weight in a distant band can pull a mark far out, and the centre too.", "Densities of states are of both spins, and are converged to about 5%, except beside narrow peaks and in dips. Those at the Fermi level are averaged over about 0.1 eV, so beside a steep edge they take in its tail.", "The rest of the states lies in shells that aren't named, such as most elements' outer s, or in no orbital, as between the atoms. Most metals' empty p shells aren't projected on, so their neighbours' counts and shares take in part of that weight.", "The remaining notes are on the crystal's structure and ground state.", "r²SCAN puts the magnetic metals Cr, Fe and Co too low in energy beside many of their compounds, so one that has been made can seem unstable, most of all where that element is among its competing phases.", "r²SCAN can give a metal moments that are too large, or that the real one lacks, and can choose the wrong order."], "structure": {"cell": {"a": 6.125}, "sites": [["Nb", "8c", 0.25, 0.25, 0.25], ["Mn", "4a", 0, 0, 0], ["Fe", "4b", 0.5, 0.5, 0.5]], "relaxed_in": "r²SCAN", "starting_structure": "a calculated one from the Alexandria database"}, "values": {"filled_shells": {"Nb 4d": {"electrons_per_atom": 4.3, "centre_eV": -2.69, "lower_mark_eV": -4.4, "upper_mark_eV": -0.9}, "Mn 3d": {"electrons_per_atom": 5.9, "centre_eV": -1.83, "lower_mark_eV": -3.5, "upper_mark_eV": -0.7}, "Fe 3d": {"electrons_per_atom": 6.8, "centre_eV": -2.21, "lower_mark_eV": -3.9, "upper_mark_eV": -0.7}}, "states_at_the_fermi_level_per_eV_per_atom": 0.65, "mean_states_per_eV_per_atom_in_ranges_from_the_fermi_level": {"−1.5 to 0 eV": 1.14, "−0.3 to 0 eV": 0.65, "0 to 0.3 eV": 0.73, "0 to 1.5 eV": 1.07}, "shares_at_the_fermi_level_percent": {"Nb 4d": 44, "Fe 3d": 22, "Mn 3d": 21, "the rest": 13}, "states_at_the_fermi_level_per_eV_per_atom_of_its_element": {"Nb 4d": 0.58, "Mn 3d": 0.54, "Fe 3d": 0.56}}, "ground_state": {"method": "r²SCAN", "program": "our DFT code", "energy_above_hull_meV_per_atom": 102, "magnetic_order": "antiferromagnetic"}, "notes_on_the_results": {"notes": ["Within 1.5 eV of the Fermi level the density of states, per eV and atom and averaged over about 0.1 eV, is highest (2.05) at −1.35 eV. Within 1.5 eV of the Fermi level it is lowest (0.48) at +0.40 eV."]}, "run_times": {"this_property": ["Our DFT code, r²SCAN single point with density of states (8 atoms, 384 k-points, 2,475-point k-mesh for the density of states, spin-polarised): 37 s on 16 vCPUs (AMD EPYC)."]}}